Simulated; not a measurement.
{"film": "phosphosilicate glass with one P to eight Si", "guest": "Ni", "charge": "+1", "method": "Plane-wave PAW DFT in our DFT code, at Γ, in fixed periodic cells with one added atom of the guest. Many starts were proposed by a learned potential, and r²SCAN found every structure here, with a cutoff of 330 eV, coarse grids and a held total spin. Energies are single points at those structures, with a free spin and the program's search for lower electronic states, in r²SCAN, r²SCAN+rVV10 and PBEsol at 570 eV, and in HSE06 and DD-PBE0 at 510 eV. (The cutoffs are smooth, and the program's warnings quote their upper ends, 10% higher.) Another method may prefer another site, spin or path than r²SCAN's. DD-PBE0 is PBE0 with 1/ε∞ of exact exchange, here 0.46. A full shell with a wide gap was tested for a magnetic state only in r²SCAN. There is no spin–orbit coupling, and no thermal or zero-point term. A cell's highest filled and lowest empty Kohn–Sham levels are given where they lie at the guest, shifted for its images, which can put them outside the gap.", "cells": "The film is modelled by 5 periodic cells, with no surface, which were chosen from 12 for a low energy and a wide gap. Each was built from chosen groups, with no dangling bond, by Wooten, Winer and Weaire's bond switching on our own rough springs, at a chosen 2.2 g/cm³, so its chemistry is assumed, and a deposited film has more defects. The learned potential PET-MAD-S 1.6 then relaxed each, with or without a brief anneal, and kept whichever of 50 or more local disturbances lowered it, and r²SCAN+rVV10 relaxed it to zero stress. This record uses 3 of them.", "check_against_measurements": "r²SCAN's barrier of Cu⁺ is twice a tracer's 0.5 eV in a CVD glass with 4% P (Gupta et al., Appl. Phys. Lett., 1992), whose prefactor is too low for a hop in the bulk. In the method's main check, which it missed, singly charged ions' barriers in SiO₂ and As₂Se₃ were about a quarter too low.", "known_errors": "Cells' barriers scatter by a median 21% of their mean. A missed chain leaves a barrier too high, and a missed site too low. Searched twice as hard from another seed, 11 barriers under 2.8 eV moved by a mean of 7% (37% at worst). Higher ones are usually too high: 11 moved by a mean of 12% (39% at worst), mostly downwards. The RPA, at r²SCAN's structures, differed from 113 full shells' barriers by a mean of 4%, and VASP's r²SCAN from 14 barriers by 1%. In cells four times as large, 9 barriers at charge +1 moved by a mean of 1.4%, and 3 other saddles weren't found again. Real films have rarer and deeper traps, and other defects, than a few small cells do.", "film_alone": {"atoms_in_a_cell": {"Si": 32, "P": 4, "O": 74}, "density_g_per_cm3": 2.31, "r²SCAN_permittivity_at_Γ_as_a_median_of_three_cells": {"static": 4.0, "optical": 2.19}, "gap_at_Γ_eV": {"r²SCAN": 6.0, "r²SCAN+rVV10": 5.88, "PBEsol": 5.3, "HSE06": 7.1, "DD-PBE0": 10.04}}, "definitions": "A cell's barrier is the highest top on the lowest chain of hops found that takes the guest from its lowest site to a site at least 10 Å away, and counts from the lowest site. The search, in r²SCAN, pulled the guest from the low sites in many directions, ran elastic bands between some of them, converged the saddles that mattered, and relaxed to both sides of each. The other methods were run only at the first site and r²SCAN's one or two highest tops, so they can miss their own highest. It's that atom's own barrier, with no field and no other defect. The charge is the whole cell's, and the barrier has no correction for its images. The film's strain energy is that of its atoms as they stand, with the guest taken away, over the untouched film. Its lasting change compares the last site with the first, each emptied and relaxed. Two of the film's atoms count as bonded up to 0.33 Å over their covalent radii's sum, unless both are Si, Ge, B or P and they share two or more N, O or C neighbours. A bond is listed as broken or made only if their distance also changes by over 0.5 Å, and a metal's contacts with metals, Si or Ge aren't listed.", "this_charge's_mean_energy_over_the_stablest_at_mid-gap_eV": {"r²SCAN": 0.0, "HSE06": 0.0}, "mean_barrier_eV": {"r²SCAN": 1.19, "r²SCAN+rVV10": 1.19, "PBEsol": 1.22, "HSE06": 1.13, "DD-PBE0": 1.14}, "methods_spread_percent_of_r²SCAN's": 8, "methods_agree_on_the_cells'_order": false, "rates": {"about": "log₁₀ of the rate a second of such a move, from each method's mean barrier, with an assumed prefactor of 10¹³ a second, no field, and the film and the charge unchanged. An error of 0.2 eV is 1.5 powers of ten at 400 °C.", "100 °C": {"r²SCAN": -3.1, "r²SCAN+rVV10": -3.1, "PBEsol": -3.5, "HSE06": -2.3, "DD-PBE0": -2.4, "r²SCAN's_slowest_and_fastest_cells": [-3.6, -2.3]}, "400 °C": {"r²SCAN": 4.1, "r²SCAN+rVV10": 4.1, "PBEsol": 3.9, "HSE06": 4.5, "DD-PBE0": 4.5, "r²SCAN's_slowest_and_fastest_cells": [3.8, 4.5]}}, "by_cell": {"cell 1": {"search": "333 pulls and 9 bands met 93 sites and 22 converged saddles, in 8,041 force calls, of which the last 3,804 gained little or nothing.", "barrier_eV": {"r²SCAN": 1.21, "r²SCAN+rVV10": 1.22, "PBEsol": 1.32, "HSE06": 1.03, "DD-PBE0": 1.02}, "r²SCAN": {"lowest_site": {"film's_bonds_changed": "none", "neighbours_Å": "O 1.95, O 1.97, O 2.19, O 2.44", "guest's_Bader_charge_e": 0.76, "cell's_moment_μB": 1.0, "guest's_Hirshfeld_moment_μB": 0.95, "highest_filled_level": {"over_the_film's_valence_edge_eV": 2.3, "share_on_the_guest": 0.91}, "lowest_empty_level": {"over_the_film's_valence_edge_eV": 4.12, "share_on_the_guest": 0.79}, "film's_strain_energy_eV": 0.64, "atoms_within_3.6_Å_of_the_guest_xyz": "O -1.33 -1.09 -0.92; O 0.96 1.18 1.26; O 1.61 -0.83 -1.23; O -1.80 1.56 0.55; P -1.62 -0.35 -2.19; P 0.43 0.85 2.61; O 0.33 -0.66 2.87; O -0.30 -0.09 -2.99; O -0.33 2.65 -1.43; Si -1.81 2.25 -0.95; Si 1.30 -0.48 -2.80; O -2.31 1.04 -1.95; Si 2.70 -1.78 -0.43; O -0.44 -2.86 1.72; O -1.00 1.45 2.90; O 1.89 -2.89 0.40; P -2.27 1.89 2.03"}, "highest_top": {"distance_from_the_lowest_site_Å": 4.8, "film's_bonds_changed_since_then": "none", "neighbours_Å": "O 1.98, O 2.13", "guest's_Bader_charge_e": 0.79, "cell's_moment_μB": 1.0, "guest's_Hirshfeld_moment_μB": 0.97, "highest_filled_level": {"over_the_film's_valence_edge_eV": 2.32, "share_on_the_guest": 0.93}, "lowest_empty_level": {"over_the_film's_valence_edge_eV": 3.9, "share_on_the_guest": 0.88}, "film's_strain_energy_eV": 0.77, "atoms_within_3.6_Å_of_the_guest_xyz": "O -1.62 -1.07 0.37; O -1.16 1.43 1.07; O 1.62 -2.20 -0.23; O -2.23 1.11 -1.23; P -1.37 -2.52 0.25; O 1.19 2.08 -1.63; O 1.06 1.06 2.50; Si -0.53 1.27 2.60; Si -2.61 1.61 0.26; O -0.24 -2.95 1.29; O -0.88 -2.90 -1.18; O 2.41 2.31 0.68; P 1.30 -3.12 0.86; O -1.90 -1.01 -2.80; Si 2.56 1.44 2.03"}, "hops": [{"top_eV": 0.83, "neighbours_at_the_top_Å": "O 1.86, O 1.99", "next_site_eV": 0.71, "neighbours_there_Å": "O 1.94, O 2.14, O 2.16", "guest_moves_Å": 3.4, "film's_largest_move_Å": 0.7, "lesser_sites_passed": 2}, {"top_eV": 1.08, "neighbours_at_the_top_Å": "O 1.91, O 2.08", "next_site_eV": 0.8, "neighbours_there_Å": "O 2.03, O 2.05, O 2.26, O 2.31", "guest_moves_Å": 2.6, "film's_largest_move_Å": 0.9, "lesser_sites_passed": 1}, {"top_eV": 1.21, "neighbours_at_the_top_Å": "O 1.98, O 2.13", "next_site_eV": 0.71, "neighbours_there_Å": "O 2.05, O 2.09, O 2.10", "guest_moves_Å": 2.3, "film's_largest_move_Å": 0.7, "lesser_sites_passed": 2}, {"top_eV": 0.92, "neighbours_at_the_top_Å": "O 1.94, O 1.99, O 2.28", "next_site_eV": 0.44, "neighbours_there_Å": "O 1.82, O 1.89", "guest_moves_Å": 5.2, "film's_largest_move_Å": 0.7, "lesser_sites_passed": 2}], "film's_bonds_changed_at_the_end": "none", "lasting_change_in_the_film_eV": 0.0}}, "cell 2": {"search": "300 pulls and 9 bands met 100 sites and 29 converged saddles, in 8,093 force calls, of which the last 3,809 gained little or nothing.", "barrier_eV": {"r²SCAN": 1.13, "r²SCAN+rVV10": 1.12, "PBEsol": 1.13, "HSE06": 1.12, "DD-PBE0": 1.11}, "r²SCAN": {"lowest_site": {"film's_bonds_changed": "none", "neighbours_Å": "O 1.89, O 2.04, O 2.11", "guest's_Bader_charge_e": 0.77, "cell's_moment_μB": 1.0, "guest's_Hirshfeld_moment_μB": 0.96, "highest_filled_level": {"over_the_film's_valence_edge_eV": 2.39, "share_on_the_guest": 0.93}, "lowest_empty_level": {"over_the_film's_valence_edge_eV": 4.05, "share_on_the_guest": 0.85}, "film's_strain_energy_eV": 0.58, "atoms_within_3.6_Å_of_the_guest_xyz": "O 0.44 -1.76 -0.54; O -0.51 1.90 0.54; O 1.75 1.01 0.59; Si 1.04 2.47 0.51; P 0.45 -3.10 0.09; Si 2.89 0.10 1.34; O 2.09 -0.98 2.24; Si -1.88 2.55 1.21; O -2.92 1.38 1.53; O -0.90 -3.39 0.80"}, "highest_top": {"distance_from_the_lowest_site_Å": 4.6, "film's_bonds_changed_since_then": "none", "neighbours_Å": "O 2.00, O 2.12", "guest's_Bader_charge_e": 0.78, "cell's_moment_μB": 1.0, "guest's_Hirshfeld_moment_μB": 0.97, "highest_filled_level": {"over_the_film's_valence_edge_eV": 2.54, "share_on_the_guest": 0.93}, "lowest_empty_level": {"over_the_film's_valence_edge_eV": 3.97, "share_on_the_guest": 0.86}, "film's_strain_energy_eV": 1.04, "atoms_within_3.6_Å_of_the_guest_xyz": "O -1.77 -0.49 -0.79; O -0.25 -1.48 1.49; O 2.25 1.52 0.64; O -2.38 1.34 0.72; P -2.77 0.60 -0.61; O 0.25 -2.91 -0.59; O 1.58 0.10 2.56; Si -0.62 -2.95 0.78; P 2.71 0.45 1.52; Si 0.55 -1.10 2.90; O -0.57 1.08 -2.94; O 3.00 -0.88 0.72; O -0.12 -1.60 -2.90; O 3.07 -0.10 -1.85"}, "hops": [{"top_eV": 0.41, "neighbours_at_the_top_Å": "O 1.82, O 1.90", "next_site_eV": 0.16, "neighbours_there_Å": "O 1.94, O 2.04, O 2.14", "guest_moves_Å": 2.0, "film's_largest_move_Å": 0.3}, {"top_eV": 1.13, "neighbours_at_the_top_Å": "O 2.00, O 2.12", "next_site_eV": 0.81, "neighbours_there_Å": "O 1.91, O 2.16, O 2.23, O 2.24", "guest_moves_Å": 6.0, "film's_largest_move_Å": 0.4, "lesser_sites_passed": 4}, {"top_eV": 0.95, "neighbours_at_the_top_Å": "O 1.89, O 1.90, O 2.32", "next_site_eV": 0.78, "neighbours_there_Å": "O 1.89, O 1.95, O 2.04", "guest_moves_Å": 1.9, "film's_largest_move_Å": 0.3}, {"top_eV": 1.04, "neighbours_at_the_top_Å": "O 1.88, O 1.96, O 2.38", "next_site_eV": 0.67, "neighbours_there_Å": "O 1.98, O 2.01, O 2.25", "guest_moves_Å": 2.8, "film's_largest_move_Å": 0.3, "lesser_sites_passed": 1}, {"top_eV": 0.8, "top_is": "the highest point of a pull or a band, as no saddle converged", "neighbours_at_the_top_Å": "O 1.96, O 2.14, O 2.25, O 2.28", "next_site_eV": 0.12, "neighbours_there_Å": "O 1.97, O 2.02, O 2.12", "guest_moves_Å": 2.9, "film's_largest_move_Å": 0.3, "lesser_sites_passed": 3}, {"top_eV": 0.58, "neighbours_at_the_top_Å": "O 1.91, O 1.93", "next_site_eV": 0.2, "neighbours_there_Å": "O 2.02, O 2.08, O 2.17", "guest_moves_Å": 2.5, "film's_largest_move_Å": 0.4}], "film's_bonds_changed_at_the_end": "none", "lasting_change_in_the_film_eV": 0.0}}, "cell 3": {"search": "339 pulls and 17 bands met 111 sites and 22 converged saddles, in 9,638 force calls, of which the last 4,151 gained little or nothing.", "barrier_eV": {"r²SCAN": 1.23, "r²SCAN+rVV10": 1.23, "PBEsol": 1.2, "HSE06": 1.25, "DD-PBE0": 1.28}, "r²SCAN": {"lowest_site": {"film's_bonds_changed": {"broken": {"Si–O": 1}, "made": {"Si–O": 1}}, "neighbours_Å": "O 1.96, O 1.98, O 2.14", "guest's_Bader_charge_e": 0.8, "cell's_moment_μB": 1.0, "guest's_Hirshfeld_moment_μB": 0.95, "highest_filled_level": {"over_the_film's_valence_edge_eV": 3.54, "share_on_the_guest": 0.91}, "film's_strain_energy_eV": 0.51, "atoms_within_3.6_Å_of_the_guest_xyz": "O -1.27 -0.26 1.47; O 1.54 -0.18 1.24; O 1.15 0.67 -1.68; O -0.64 2.45 -0.10; O -0.86 -0.65 -2.64; P 2.36 1.05 1.33; Si 0.27 0.44 -3.06; P -1.30 -1.23 2.58; Si 2.79 0.59 -1.45; O 1.55 2.36 1.51; Si 0.67 3.24 0.43; O 3.17 1.28 0.01; O 0.04 -1.96 2.82; O 0.91 -3.32 -0.15; O -1.81 -3.03 -0.09"}, "highest_top": {"distance_from_the_lowest_site_Å": 4.8, "film's_bonds_changed_since_then": "none", "neighbours_Å": "O 1.99, O 2.02, O 2.08", "guest's_Bader_charge_e": 0.79, "cell's_moment_μB": 1.0, "guest's_Hirshfeld_moment_μB": 0.95, "highest_filled_level": {"over_the_film's_valence_edge_eV": 2.73, "share_on_the_guest": 0.92}, "lowest_empty_level": {"over_the_film's_valence_edge_eV": 4.08, "share_on_the_guest": 0.84}, "film's_strain_energy_eV": 0.81, "atoms_within_3.6_Å_of_the_guest_xyz": "O 1.17 0.53 -1.52; O -0.97 0.87 1.55; O -1.07 -1.77 -0.18; O -2.05 1.74 -0.70; O 2.20 -1.82 0.37; Si -1.37 -1.88 -1.82; O -0.13 -1.34 -2.70; O 2.70 1.30 0.36; Si 0.52 0.12 -2.99; Si -0.29 2.32 1.96; Si -2.44 0.22 1.96; Si 2.61 1.27 -1.22; Si -1.51 -2.47 1.28; O -0.38 3.20 0.56; O -2.00 -1.29 2.27; O 1.24 2.13 2.36; P -1.41 3.05 -0.65"}, "hops": [{"top_eV": 1.0, "neighbours_at_the_top_Å": "O 1.92, O 2.03, O 2.12, O 2.38", "next_site_eV": 0.86, "neighbours_there_Å": "O 1.95, O 1.98, O 2.01, O 2.50", "guest_moves_Å": 4.2, "film's_largest_move_Å": 0.4, "lesser_sites_passed": 3}, {"top_eV": 1.23, "neighbours_at_the_top_Å": "O 1.99, O 2.02, O 2.08", "next_site_eV": 0.75, "neighbours_there_Å": "O 1.98, O 2.13, O 2.20, O 2.48", "guest_moves_Å": 1.7, "film's_largest_move_Å": 1.6, "lesser_sites_passed": 1}, {"top_eV": 1.08, "neighbours_at_the_top_Å": "O 1.93, O 2.12", "next_site_eV": 0.77, "neighbours_there_Å": "O 1.88, O 2.02, O 2.12", "guest_moves_Å": 2.5, "film's_largest_move_Å": 0.7, "lesser_sites_passed": 1}, {"top_eV": 0.91, "top_is": "the highest point of a pull or a band, as no saddle converged", "neighbours_at_the_top_Å": "O 1.87, O 2.04, O 2.14", "next_site_eV": 0.74, "neighbours_there_Å": "O 1.88, O 1.98, O 2.20", "guest_moves_Å": 0.8, "film's_largest_move_Å": 1.0}, {"top_eV": 0.97, "neighbours_at_the_top_Å": "O 1.85, O 2.00, O 2.45", "next_site_eV": 0.64, "neighbours_there_Å": "O 1.88, O 1.98, O 2.17", "guest_moves_Å": 1.3, "film's_largest_move_Å": 0.3}, {"top_eV": 1.08, "neighbours_at_the_top_Å": "O 1.80, O 1.88", "next_site_eV": 0.83, "neighbours_there_Å": "O 1.95, O 2.16, O 2.22, O 2.32", "guest_moves_Å": 2.7, "film's_largest_move_Å": 0.4, "lesser_sites_passed": 1}], "film's_bonds_changed_at_the_end": "none", "lasting_change_in_the_film_eV": 0.0}}}, "run_times": ["further relaxations at one charge, in r²SCAN at the searches' cutoff, in our DFT code, 3 runs (111 atoms): 125 to 141 s each on one H100.", "a stretch of the search for hops, in r²SCAN at the searches' cutoff, in our DFT code, 3 runs (111 atoms): 2,517 to 2,895 s each on one H100.", "single points in r²SCAN, with the search for lower states, in our DFT code, 10 runs (110 to 111 atoms): 152 to 877 s each on 8 vCPUs (AMD EPYC, Intel Xeon 6975P-C).", "single points in r²SCAN, then r²SCAN+rVV10, then PBEsol, with the search for lower states, in our DFT code, 9 runs (111 atoms): 153 to 504 s each on 8 vCPUs (AMD EPYC, Intel Xeon 6975P-C, Intel Xeon Platinum 8259CL).", "single points in HSE06, then DD-PBE0, with the search for lower states, in our DFT code, 9 runs (111 atoms): 30 to 50 s each on one H100.", "relaxations of the film with the guest taken out, in r²SCAN at the searches' cutoff, in our DFT code, 3 runs (110 atoms): 122 to 145 s each on 4 vCPUs (AMD EPYC).", "bands that could complete a lower chain, in r²SCAN at the searches' cutoff, in our DFT code (111 atoms): 136 s on one H100."]}